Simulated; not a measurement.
{"formula": "UIBr2", "space_group": "Cmcm", "property": "magnetic ordering temperature, exchange couplings and magnons", "method": {"name": "r²SCAN+rVV10 fit to collinear orders' energies, with a classical Monte Carlo", "program": "The DFT code and UppASD 6.0.2", "known_error": "Our tests had too few crystals with such spins to give its error."}, "notes": ["These values belong to the calculated collinear order, which may well not be the real one, and another order would have others.", "The couplings are from the energies of collinear orders, with the relaxed crystal held. 15 runs were made, in cells of up to 32 atoms. The k-meshes have 24 to 80 points.", "The Curie–Weiss temperature is much rougher than an ordering temperature, and can have the wrong sign where couplings compete.", "With the same couplings, quantum spins S would have mean-field and Curie–Weiss temperatures (S + 1)/S times as large as these classical ones.", "The remaining notes are on the crystal's structure and ground state.", "A partly filled 5f shell has several states in r²SCAN, and a calculation can end in one that is up to 0.1 eV per atom above the lowest, with another gap and another ranking of the magnetic orders.", "The ground state's moments on uranium are the spins alone, without the orbital moments that spin–orbit coupling brings. The real moments on uranium, and their order, may be quite different, or they may vanish.", "r²SCAN puts the filled 5f levels of uranium too high and the empty ones too low, so the real gap may be much wider than r²SCAN's, as it was by 1.5 to 2 eV in our tests of three dioxides.", "With spin–orbit coupling a gap in r²SCAN+rVV10 is usually too narrow, so it needn't be nearer the real one than the gap without.", "r²SCAN+rVV10 can choose the wrong magnetic order, or give one to a crystal that really has none."], "caution": "Some of these results are doubtful; see the notes after them.", "structure": {"cell": {"a": 4.258, "b": 13.174, "c": 9.227}, "sites": [["U", "4c", 0, 0.2431, 0.25], ["I", "4c", 0, 0.5661, 0.25], ["Br", "8f", 0, 0.1527, 0.5659]], "relaxed_in": "r²SCAN+rVV10", "starting_structure": "a calculated one from the Alexandria database"}, "values": {"curie_temperature_K": null}, "ground_state": {"method": "r²SCAN+rVV10", "program": "dft", "energy_above_hull_meV_per_atom": 9, "magnetic_order": "ferromagnetic", "kind_of_order_is_decided_in_this_method": false}, "notes_on_the_results": {"notes": ["Those differ slightly, which adds to the error of any difference between the runs, and can by itself fail a check.", "The fit is too poor for any of the figures below to be given as a value. Such a misfit comes from couplings of more than two spins, from orbitals that are filled differently in different orders, or from longer couplings than could be fitted.", "They are fitted to E = −Σ J e·e over pairs of unit vectors, so a positive J favours parallel spins. There are 7 couplings, out to 8.5 Å, which take in those of longer bonds. Of the couplings, 5 are too small to tell from none, and taken as none. The fit misses the energies by 16 meV per spin, where those energies span 100 meV per spin. The spins are U 3.0 μB, by the orders' net moments. Spin–orbit coupling is left out, and the functional describes the f moments of U badly, so what follows may be far from the truth.", "The chief couplings in meV, each with the first atom's number of such neighbours: U–U +14.6 (4 at 5.08 Å), −15.4 (2 at 8.19 Å).", "All of one atom's couplings add up to: U +27.6 meV.", "Cooled in UppASD, the model ends in another collinear order, 31 meV per spin below this order. That gain is 69.1% of the cooled state's energy. In that state the U–U pairs at 8.19 Å that are parallel in this order have a mean cosine of −1.00. The gain is under twice what the fit misses its own energies by, so it doesn't show which state is really lower.", "In a classical Monte Carlo (UppASD) the cooled state orders at 249 K, against 346 K in mean field. That state isn't the collinear order that was calculated. The Curie–Weiss temperature is +107 K for these classical spins.", "The remaining notes are on the crystal's structure and ground state.", "The magnetic order is undecided, since the lowest states are too close to rank with confidence.", "The gap depends on the order: in r²SCAN+rVV10 and on the same k-points, another state, with opposed spins and no net moment, has a gap that is 0.17 eV wider."]}, "run_times": {"this_property": ["r²SCAN+rVV10 single point, 2 runs (8 atoms, 80 k-points, spin-polarised): 95 s to 2.6 min each on 4 vCPUs (Intel Xeon).", "r²SCAN+rVV10 single point, 12 runs (spin-polarised): from 39 s (16 atoms, 40 k-points) to 26 min (32 atoms, 24 k-points) on 16 vCPUs (Intel Xeon), summing to 1.9 h.", "r²SCAN+rVV10 single point (32 atoms, 24 k-points, spin-polarised): 57 s on 16 vCPUs (Intel Xeon).", "UppASD, classical Heisenberg Monte Carlo temperature scan with the model's ground state (2 spins and 6 couplings per cell, supercells of some thousands of spins): 25 s on 16 vCPUs (AMD EPYC).", "Together these used 31 vCPU-hours."]}}